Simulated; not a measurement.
{"subject": "A step of wet etching: the Si–H bond of SiH(GeH₃)₂–H, attacked in water by NH₂O⁻, with 3 further water molecules", "context": "The cluster is a free molecule that stands for one site of SiGe, with no lattice to hold it. The etchant is met in alkalis with hydroxylamine. Clusters and etchants are crossed systematically, so this needn't be a workable etch, and one step's rate isn't a film's etch rate.", "cluster_smiles": "[GeH3][SiH:1]([GeH3])[H:2]", "etchant_smiles": "[O-:3]N", "numbered_atoms": "1 is the centre, 2 leaves it, and 3 or an atom like it attacks. Protons on N, O, S and halogens are free to move, so the names are of the starting forms.", "total_charge": -1, "method": {"search": "A learned potential (OrbMol-v2), with a correction for the solvent that we fitted to DFT, searched at random for the complexes, intermediates and saddles, with protons passing directly or by way of the other molecules. It kept only paths on which the named etchant breaks the named bond, though a water may bind the centre too, and which leave the cluster's other bonds whole. So an attack by another of the molecules, on another bond or on a capping group may be faster. Most of that search ran on a quicker network that we taught to copy the potential, which then refined the lowest. All structures are closed shells, so no path by way of radicals, or of the solid's own electrons and holes, was searched.", "structures_and_vibrations": "B3LYP-D4 in PySCF, in a C-PCM continuum of water with SMD's radii (but at least 2 Å for metals), then converged the lowest candidates, followed each saddle downhill to both its ends by relaxations in short steps, and gave the vibrations, by differences of its forces. Its basis is def2-SVP on H to F, and def2-TZVP on heavier atoms without the main groups' f functions, with diffuse functions on N, chalcogens and halogens. Every structure, vibration and energy here is from DFT or beyond. ", "energies": "Final energies are single points by PySCF, in the def2-TZVPD basis with density fitting, in SMD's continuum of water at 25 °C, with SMD18's radii for Br and I and at least 2 Å for each metal. Elements past Kr have def2's scalar-relativistic core potentials, and there is no other relativity, no spin–orbit coupling and no counterpoise correction. The second continuum is C-PCM, with 1.2 times the van der Waals radii (1.32 Å for H, and at least 2.4 Å for metals) and no surface tensions. The values in a vacuum are on the same structures. There most ions with two or more negative charges don't bind their last electrons, which only the basis holds in. CCSD(T) is a composite estimate of its basis limit in a vacuum, with ωB97M-V's solvation energy added: Hartree–Fock in quadruple zeta, MP2's correlation extrapolated from triple and quadruple zeta (both by PySCF), and Psi4's DLPNO-CCSD(T) less its local MP2 in triple zeta, with its normal cut-offs, but for a tight one on pairs and looser ones on triples. The bases are jun-cc-pV(n+d)Z for H, B to F and Al to Cl, cc-pwCVnZ for the d block, and aug-cc-pwCVnZ less its highest diffuse shell for the heavier p block, with core potentials from Cu on. The d block's outer cores and the heavier p block's d shells are correlated, and other cores are frozen. On 14 small reactions of ours, the local approximation was 0.014 eV (0.6% of their mean size) from canonical CCSD(T) on average, and at most 0.04 eV (3%), and bound every complex a little too weakly.", "charges_and_bond_orders": "Charges, Wiberg's bond orders (both in intrinsic atomic orbitals) and frontier levels are ωB97M-V's in SMD. Atoms are numbered by their lines in that point's own structure, and angles are in degrees.", "free_energies": "A free energy adds to each method's energy the zero-point and thermal terms of a rigid rotor and harmonic oscillator, with Grimme's free-rotor entropy for soft modes, at 1 mol/L. Each state is the lowest arrangement that was found for it, with no symmetry number or entropy of conformers, so values are for one bond. Changes of conformer and of hydrogen bonds, the moves of protons away from an intermediate's centre or within the reactants' and products' complexes, and a metal's uptake of water are all taken to be fast.", "barriers_and_rates": "The barrier is the largest rise in free energy along the path, from the separate reactants, their complex, or any intermediate that is reached before that rise's top. B3LYP-D4, with estimated thermal terms, judges which minima off the path are so reached. But where such a minimum seemed deep enough to raise the barrier, and its way in lay within about 30 kJ/mol of that top, ωB97M-V at 25 °C settles it for all methods. Every method's barrier is along the path that is lowest by ωB97M-V, which needn't be its own lowest. Rates are Eyring's, with no tunnelling or recrossing. The continuum is that of pure water at 25 °C at every temperature, which is a rough stand-in for a hot or concentrated bath, and its own entropy is counted in the energy. Bringing molecules together costs a gas's entropy here, so a barrier from the separate reactants probably grows too fast with temperature, by roughly 15 kJ/mol in 100 K, and these rates give no reliable activation energy."}, "known_errors": "These calculations missed their check against measurements, in every method. On 31 measured rates of molecules in water, ωB97M-V's barriers are 13 kJ/mol (17%) off on average, which is over a hundredfold in rate. It orders 49 of 53 clearly different pairs of molecules' rates rightly, but its differences are about as far off as the measured ones are large. Against 19 etch rates of Si, Ge and their compounds, each taken as one site's barrier, it's 27 kJ/mol (30%) off, and orders only 16 of 21 clear pairs rightly, so it doesn't predict selectivities. Its 22 activation energies are 30 kJ/mol (51%) too low on average. No molecule tested an oxidation, fluoride's attack on Si, or any bond of Si or Ge but Si–O, and nothing tested HfO₂, ZrO₂, a low-k film or any III–V compound but AlN. For Si–Si and Si–H bonds, ωB97M-V's barriers are 4 kJ/mol (5%) off on average against five etch rates of silicon, in baths with no oxidant. In our own tests, three new searches in place of the one, with an earlier and less thorough way of following them up, moved 102 barriers by 4 kJ/mol (6%) on average, 13 of them by over 10, and by at most 26. Converging and vibrating the structures again in a triple-zeta basis on every atom moved 21 smaller cases' barriers by 1.2 kJ/mol (1.4%) on average, and by at most 4. The forces leave out the grid's response. Adding it, on a finer grid, moved 34 structures' free energies by 0.3 kJ/mol on average (0.4% of a typical barrier), and by at most 3.", "separate_reactants": {"about": "The zero of every level is the cluster alone at 1 mol/L, and the etchant together with its waters at 1 mol/L, each in the continuum. The etchant's waters are arranged as in a further search, for forms with fewer hydrogen bonds, whose softer vibrations lower the free energy. ", "cluster": {"centre": "Si2", "centre's_charge": 0.28, "centre's_neighbours": [{"atoms": "Si2–H7", "group": "H, which leaves", "length_ang": 1.488, "bond_order": 0.96, "charge": -0.12}, {"atoms": "Si2–Ge1", "group": "GeH₃", "length_ang": 2.391, "bond_order": 1.0, "charge": 0.23, "angle_from_the_leaving_atom": 110}, {"atoms": "Si2–Ge3", "group": "GeH₃", "length_ang": 2.39, "bond_order": 1.0, "charge": 0.23, "angle_from_the_leaving_atom": 110}, {"atoms": "Si2–H8", "group": "H", "length_ang": 1.488, "bond_order": 0.96, "charge": -0.12, "angle_from_the_leaving_atom": 108}], "highest_filled_eV": -9.557, "lowest_empty_eV": 1.316}, "etchant_with_its_waters": {"molecules": "H₂NO⁻ + 3 H₂O", "highest_filled_eV": -8.154, "imaginary_modes_counted_as_real_per_cm": ["20i"]}}, "mechanism": "associative: the centre takes a new group, and the bond breaks afterwards", "lowest_path_found": [{"point": "the reactants' complex", "molecules": "Ge₂SiH₈ + H₂NO⁻ + 3 H₂O", "free_energy_at_25_C_kJ_per_mol": {"ωB97M-V": 33.6, "PBE0-D3(BJ)": 34.8, "r²SCAN-D4": 32.7, "LC-ωPBE-D3(BJ)": 36.3, "ωB97M-V in C-PCM": 38.6}, "energy_without_thermal_terms_by_ωB97M-V_kJ_per_mol": -32.5, "centre": "Si2", "centre's_charge": 0.31, "centre's_neighbours": [{"atoms": "Si2–H4", "group": "H, which leaves", "length_ang": 1.499, "bond_order": 0.92, "charge": -0.15}, {"atoms": "Si2–Ge1", "group": "GeH₃", "length_ang": 2.384, "bond_order": 1.0, "charge": 0.23, "angle_from_the_leaving_atom": 106}, {"atoms": "Si2–Ge3", "group": "GeH₃", "length_ang": 2.384, "bond_order": 1.0, "charge": 0.23, "angle_from_the_leaving_atom": 107}, {"atoms": "Si2–H13", "group": "H", "length_ang": 1.482, "bond_order": 0.96, "charge": -0.12, "angle_from_the_leaving_atom": 105}]}, {"point": "held point 1", "what": "No lower saddle was found for this part, in which Si2–O5 forms. In its place this is the structure relaxed with Si2–O5 held apart, from which DFT falls to the bonded side when it's let go.", "force_left_on_that_bond_eV_per_ang": 0.09, "free_energy_at_25_C_kJ_per_mol": {"ωB97M-V": 35.7, "PBE0-D3(BJ)": 36.1, "r²SCAN-D4": 34.4, "LC-ωPBE-D3(BJ)": 36.4, "ωB97M-V in C-PCM": 44.5}, "energy_without_thermal_terms_by_ωB97M-V_kJ_per_mol": -22.3, "centre": "Si2", "centre's_charge": 0.29, "centre's_neighbours": [{"atoms": "Si2–H4", "group": "H, which leaves", "length_ang": 1.487, "bond_order": 0.96, "charge": -0.12}, {"atoms": "Si2–Ge1", "group": "GeH₃", "length_ang": 2.389, "bond_order": 1.0, "charge": 0.24, "angle_from_the_leaving_atom": 110}, {"atoms": "Si2–Ge3", "group": "GeH₃", "length_ang": 2.392, "bond_order": 1.0, "charge": 0.23, "angle_from_the_leaving_atom": 110}, {"atoms": "Si2–O5", "group": "O(N)", "length_ang": 3.367, "bond_order": 0, "charge": -0.68, "hydrogen_bonds_accepted": 2, "angle_from_the_leaving_atom": 74}, {"atoms": "Si2–H13", "group": "H", "length_ang": 1.491, "bond_order": 0.95, "charge": -0.13, "angle_from_the_leaving_atom": 107}]}, {"point": "intermediate 1", "what": "an adduct", "molecules": "Ge₂SiH₁₀NO⁻ + 3 H₂O", "free_energy_at_25_C_kJ_per_mol": {"ωB97M-V": 8.9, "PBE0-D3(BJ)": 12.1, "r²SCAN-D4": 9.6, "LC-ωPBE-D3(BJ)": 20.4, "ωB97M-V in C-PCM": 2.9}, "energy_without_thermal_terms_by_ωB97M-V_kJ_per_mol": -54.7, "centre": "Si2", "centre's_charge": 0.57, "centre's_neighbours": [{"atoms": "Si2–H4", "group": "H, which leaves", "length_ang": 1.498, "bond_order": 0.89, "charge": -0.18}, {"atoms": "Si2–Ge1", "group": "GeH₃", "length_ang": 2.4, "bond_order": 0.94, "charge": 0.15, "angle_from_the_leaving_atom": 117}, {"atoms": "Si2–Ge3", "group": "GeH₃", "length_ang": 2.554, "bond_order": 0.73, "charge": -0.0, "angle_from_the_leaving_atom": 90}, {"atoms": "Si2–O5", "group": "O(N)", "length_ang": 1.879, "bond_order": 0.39, "charge": -0.61, "hydrogen_bonds_accepted": 2, "angle_from_the_leaving_atom": 90}, {"atoms": "Si2–H13", "group": "H", "length_ang": 1.494, "bond_order": 0.88, "charge": -0.17, "angle_from_the_leaving_atom": 124}], "imaginary_modes_counted_as_real_per_cm": ["14i"]}, {"point": "saddle 1", "what": "Between the two ends of its descents, Si2–H4 breaks, H19 moves from O7 to H4 and H21 moves from O8 to O7.", "unstable_mode_per_cm": "651i", "that_mode_mostly_changes": ["O7–H19", "H4–H19"], "free_energy_at_25_C_kJ_per_mol": {"ωB97M-V": 83.0, "PBE0-D3(BJ)": 80.0, "r²SCAN-D4": 71.2, "LC-ωPBE-D3(BJ)": 86.9, "ωB97M-V in C-PCM": 78.0}, "energy_without_thermal_terms_by_ωB97M-V_kJ_per_mol": 21.5, "centre": "Si2", "centre's_charge": 0.67, "centre's_neighbours": [{"atoms": "Si2–H4", "group": "H₂, which leaves", "length_ang": 2.124, "bond_order": 0.16, "charge": -0.27}, {"atoms": "Si2–Ge1", "group": "GeH₃", "length_ang": 2.39, "bond_order": 0.95, "charge": 0.18, "angle_from_the_leaving_atom": 78}, {"atoms": "Si2–Ge3", "group": "GeH₃", "length_ang": 2.386, "bond_order": 0.96, "charge": 0.22, "angle_from_the_leaving_atom": 76}, {"atoms": "Si2–O5", "group": "O(N)", "length_ang": 1.73, "bond_order": 0.6, "charge": -0.67, "hydrogen_bonds_accepted": 0, "angle_from_the_leaving_atom": 175}, {"atoms": "Si2–H13", "group": "H", "length_ang": 1.482, "bond_order": 0.91, "charge": -0.15, "angle_from_the_leaving_atom": 80}], "other_changing_bonds": [{"atoms": "H4–H19", "length_ang": 0.934, "bond_order": 0.57}, {"atoms": "O7–H19", "length_ang": 1.363, "bond_order": 0.31}]}, {"point": "the products' complex", "molecules": "Ge₂SiH₁₀NO₂⁻ + H₂ + 2 H₂O", "free_energy_at_25_C_kJ_per_mol": {"ωB97M-V": -47.4, "PBE0-D3(BJ)": -31.0, "r²SCAN-D4": -44.8, "LC-ωPBE-D3(BJ)": -29.8, "ωB97M-V in C-PCM": -57.4}, "energy_without_thermal_terms_by_ωB97M-V_kJ_per_mol": -97.6, "centre": "Si2", "centre's_charge": 1.0, "centre's_neighbours": [{"atoms": "Si2–H4", "group": "H₂, which leaves", "length_ang": 4.233, "bond_order": 0, "charge": 0.0}, {"atoms": "Si2–Ge1", "group": "GeH₃", "length_ang": 2.41, "bond_order": 0.88, "charge": 0.09}, {"atoms": "Si2–Ge3", "group": "GeH₃", "length_ang": 2.586, "bond_order": 0.66, "charge": -0.05}, {"atoms": "Si2–O5", "group": "O(N)", "length_ang": 1.79, "bond_order": 0.51, "charge": -0.69, "hydrogen_bonds_accepted": 0}, {"atoms": "Si2–O9", "group": "OH", "length_ang": 1.713, "bond_order": 0.65, "charge": -0.87, "hydrogen_bonds_accepted": 1}, {"atoms": "Si2–H13", "group": "H", "length_ang": 1.496, "bond_order": 0.84, "charge": -0.2}], "imaginary_modes_counted_as_real_per_cm": ["41i"]}], "barrier": {"at_25_C_kJ_per_mol": {"ωB97M-V": 83.0, "PBE0-D3(BJ)": 80.0, "r²SCAN-D4": 71.2, "LC-ωPBE-D3(BJ)": 86.9, "ωB97M-V in C-PCM": 78.0}, "range_over_the_methods_kJ_per_mol": 15.7, "that_range_as_percent_of_ωB97M-V's_barrier": 19, "by_ωB97M-V_it_runs": "from the separate reactants to saddle 1", "its_parts_by_ωB97M-V_kJ_per_mol": {"energy_in_a_vacuum": -18.2, "the_continuum": 39.6, "zero_point_energy": 2.1, "thermal_enthalpy": -3.1, "minus_T_times_entropy": 62.6}, "the_same_rise_by_the_structures'_B3LYP-D4_kJ_per_mol": 89.8}, "rates": [{"celsius": 25, "barrier_by_ωB97M-V_kJ_per_mol": 83.0, "log10_of_the_rate_per_second_with_1_mol_per_L_of_etchant": {"ωB97M-V": -1.7, "PBE0-D3(BJ)": -1.2, "r²SCAN-D4": 0.3, "LC-ωPBE-D3(BJ)": -2.4, "ωB97M-V in C-PCM": -0.9}, "log10_of_the_dilute_rate_constant_from_the_separate_reactants_by_ωB97M-V_L_per_mol_s": -1.7}, {"celsius": 80, "barrier_by_ωB97M-V_kJ_per_mol": 94.1, "log10_of_the_rate_per_second_with_1_mol_per_L_of_etchant": {"ωB97M-V": -1.1, "PBE0-D3(BJ)": -0.6, "r²SCAN-D4": 0.7, "LC-ωPBE-D3(BJ)": -1.6, "ωB97M-V in C-PCM": -0.3}}], "another_path": {"mechanism": "associative: the centre takes a new group, and the bond breaks afterwards", "points": ["the reactants' complex", "held point 1", "intermediate 1", {"point": "saddle 2", "what": "Between the two ends of its descents, Si2–O9 forms, H17 moves from O9 to O8 and H18 moves from O8 to N6.", "unstable_mode_per_cm": "469i", "that_mode_mostly_changes": ["O8–H17", "O9–H17"], "free_energy_at_25_C_kJ_per_mol": {"ωB97M-V": 80.0, "PBE0-D3(BJ)": 77.6, "r²SCAN-D4": 70.0, "LC-ωPBE-D3(BJ)": 87.9, "ωB97M-V in C-PCM": 69.3}, "energy_without_thermal_terms_by_ωB97M-V_kJ_per_mol": 16.7, "centre": "Si2", "centre's_charge": 0.64, "centre's_neighbours": [{"atoms": "Si2–H4", "group": "H, which leaves", "length_ang": 1.512, "bond_order": 0.78, "charge": -0.24}, {"atoms": "Si2–Ge1", "group": "GeH₃", "length_ang": 2.452, "bond_order": 0.84, "charge": 0.07, "angle_from_the_leaving_atom": 97}, {"atoms": "Si2–Ge3", "group": "GeH₃", "length_ang": 2.489, "bond_order": 0.79, "charge": 0.04, "angle_from_the_leaving_atom": 93}, {"atoms": "Si2–O5", "group": "O(N)", "length_ang": 1.891, "bond_order": 0.41, "charge": -0.66, "hydrogen_bonds_accepted": 0, "angle_from_the_leaving_atom": 88}, {"atoms": "Si2–O9", "group": "OH₂", "length_ang": 2.277, "bond_order": 0.2, "charge": -0.77, "hydrogen_bonds_accepted": 1, "angle_from_the_leaving_atom": 79}, {"atoms": "Si2–H13", "group": "H", "length_ang": 1.506, "bond_order": 0.79, "charge": -0.22, "angle_from_the_leaving_atom": 162}], "other_changing_bonds": [{"atoms": "N6–H18", "length_ang": 1.098, "bond_order": 0.66}, {"atoms": "O8–H17", "length_ang": 1.306, "bond_order": 0.36}, {"atoms": "O8–H18", "length_ang": 1.536, "bond_order": 0.2}, {"atoms": "O9–H17", "length_ang": 1.138, "bond_order": 0.51}], "other_imaginary_modes_counted_as_real_per_cm": ["8i"]}, {"point": "intermediate 2", "what": "an adduct", "molecules": "Ge₂SiH₁₂NO₂⁻ + 2 H₂O", "free_energy_at_25_C_kJ_per_mol": {"ωB97M-V": 47.2, "PBE0-D3(BJ)": 51.8, "r²SCAN-D4": 45.9, "LC-ωPBE-D3(BJ)": 63.7, "ωB97M-V in C-PCM": 35.4}, "energy_without_thermal_terms_by_ωB97M-V_kJ_per_mol": -30.3, "centre": "Si2", "centre's_charge": 0.78, "centre's_neighbours": [{"atoms": "Si2–H4", "group": "H, which leaves", "length_ang": 1.523, "bond_order": 0.73, "charge": -0.27}, {"atoms": "Si2–Ge1", "group": "GeH₃", "length_ang": 2.58, "bond_order": 0.68, "charge": -0.04, "angle_from_the_leaving_atom": 88}, {"atoms": "Si2–Ge3", "group": "GeH₃", "length_ang": 2.502, "bond_order": 0.76, "charge": 0.01, "angle_from_the_leaving_atom": 93}, {"atoms": "Si2–O5", "group": "O(N)", "length_ang": 1.936, "bond_order": 0.38, "charge": -0.65, "hydrogen_bonds_accepted": 0, "angle_from_the_leaving_atom": 89}, {"atoms": "Si2–O9", "group": "OH", "length_ang": 1.831, "bond_order": 0.45, "charge": -0.86, "hydrogen_bonds_accepted": 2, "angle_from_the_leaving_atom": 88}, {"atoms": "Si2–H13", "group": "H", "length_ang": 1.518, "bond_order": 0.75, "charge": -0.26, "angle_from_the_leaving_atom": 173}]}, {"point": "saddle 3", "what": "Between the two ends of its descents, Si2–Ge3 breaks, Si2–H4 breaks and H19 moves from N6 to H4.", "unstable_mode_per_cm": "1006i", "that_mode_mostly_changes": ["N6–H19", "H4–H19"], "free_energy_at_25_C_kJ_per_mol": {"ωB97M-V": 89.7, "PBE0-D3(BJ)": 82.4, "r²SCAN-D4": 70.2, "LC-ωPBE-D3(BJ)": 100.6, "ωB97M-V in C-PCM": 73.6}, "energy_without_thermal_terms_by_ωB97M-V_kJ_per_mol": 24.7, "centre": "Si2", "centre's_charge": 0.87, "centre's_neighbours": [{"atoms": "Si2–H4", "group": "H₂, which leaves", "length_ang": 1.871, "bond_order": 0.3, "charge": -0.24}, {"atoms": "Si2–Ge1", "group": "GeH₃", "length_ang": 2.544, "bond_order": 0.72, "charge": -0.01, "angle_from_the_leaving_atom": 83}, {"atoms": "Si2–Ge3", "group": "GeH₃", "length_ang": 2.476, "bond_order": 0.79, "charge": 0.04, "angle_from_the_leaving_atom": 87}, {"atoms": "Si2–O5", "group": "O(N)", "length_ang": 1.831, "bond_order": 0.5, "charge": -0.65, "hydrogen_bonds_accepted": 0, "angle_from_the_leaving_atom": 83}, {"atoms": "Si2–O9", "group": "OH", "length_ang": 1.787, "bond_order": 0.51, "charge": -0.9, "hydrogen_bonds_accepted": 1, "angle_from_the_leaving_atom": 87}, {"atoms": "Si2–H13", "group": "H", "length_ang": 1.508, "bond_order": 0.8, "charge": -0.24, "angle_from_the_leaving_atom": 173}], "other_changing_bonds": [{"atoms": "H4–H19", "length_ang": 0.995, "bond_order": 0.45}, {"atoms": "N6–H19", "length_ang": 1.333, "bond_order": 0.4}]}, "the products' complex"], "barrier_at_25_C_kJ_per_mol": {"ωB97M-V": 89.7, "PBE0-D3(BJ)": 82.4, "r²SCAN-D4": 70.2, "LC-ωPBE-D3(BJ)": 100.6, "ωB97M-V in C-PCM": 73.6}}, "net_reaction": {"about": "That bond's reaction with the neutral reagent, between separate molecules in the continuum with no explicit water, each at 1 mol/L but for water, which is pure. Against eight measured equilibria, ωB97M-V's net reactions are 28 kJ/mol (109%) too favourable for the four in which HF replaces a borate's OH, and 6 (47%) off on average for the rest.", "smiles": "NO + [GeH3][SiH2][GeH3] >> NO[SiH]([GeH3])[GeH3] + [H][H]", "free_energy_at_25_C_kJ_per_mol": {"ωB97M-V": -37.0, "PBE0-D3(BJ)": -28.1, "r²SCAN-D4": -41.2, "LC-ωPBE-D3(BJ)": -31.6, "CCSD(T)": -36.7, "ωB97M-V in C-PCM": -41.8}, "energy_without_thermal_terms_by_ωB97M-V_kJ_per_mol": -36.0}, "other_saddles_or_held_points": {"about": "These are the structures' own B3LYP-D4 energies, with no thermal terms, above the reactants' complex. None is on the paths above.", "list": [{"between": ["the reactants' complex", "an adduct"], "is_a_saddle": true, "energy_kJ_per_mol": 21.4, "changing_bonds_ang": ["Si–O 2.31"]}, {"between": ["intermediate 2", "a side reaction's product"], "is_a_saddle": true, "energy_kJ_per_mol": 40.5, "changing_bonds_ang": ["Ge–Si 2.58", "Si–O 2.52"]}, {"between": ["the products' complex", "an intermediate with the bond broken and a new group on the centre"], "is_a_saddle": true, "energy_kJ_per_mol": 70.7, "changing_bonds_ang": ["H–H 1.06", "O–H 1.20"]}, {"between": ["intermediate 1", "an intermediate with the bond broken and a new group on the centre"], "is_a_saddle": false, "energy_kJ_per_mol": 72.3, "changing_bonds_ang": ["Si–H 3.02"]}]}, "starts_in_the_search": 9154, "series": ["Si–H, with H or GeH₃ on the centre, in which what changes is the number of GeH₃ groups on the centre", "MH–H with two M′H₃ groups, in which what changes is the elements M and M′", "SiH(GeH₃)₂–H with each etchant"], "structures_ang": {"the separate cluster": ["Ge -1.961 -0.333 0.190", "Si 0.163 0.576 0.803", "Ge 1.845 -0.081 -0.761", "H -2.370 0.162 -1.212", "H -1.897 -1.874 0.157", "H -3.062 0.081 1.189", "H 0.534 0.108 2.167", "H 0.075 2.062 0.844", "H 1.973 -1.617 -0.805", "H 3.225 0.506 -0.394", "H 1.476 0.410 -2.177"], "the reactants' complex": ["Ge 0.050 1.296 -2.549", "Si 0.060 -0.989 -1.869", "Ge 1.897 -1.503 -0.441", "H 0.252 -1.793 -3.120", "O -0.624 0.327 0.606", "N 0.184 1.279 1.299", "O -1.067 -1.746 2.037", "O 0.787 -0.115 3.559", "O -2.843 1.421 -0.085", "H 0.853 1.478 -3.860", "H -1.382 1.806 -2.827", "H 0.687 2.228 -1.498", "H -1.244 -1.434 -1.323", "H 2.476 -0.247 0.238", "H 3.054 -2.149 -1.245", "H 1.508 -2.508 0.665", "H 0.952 1.536 0.668", "H -0.369 2.139 1.400", "H -0.877 -0.914 1.454", "H -0.533 -2.449 1.640", "H 0.207 -0.863 3.316", "H 0.646 0.498 2.769", "H -2.725 1.720 -0.998", "H -1.950 0.983 0.163"], "held point 1": ["Ge -2.079 -1.975 0.291", "Si -1.528 -1.191 -1.898", "Ge -1.588 1.197 -2.016", "H -0.180 -1.676 -2.295", "O 0.609 -0.110 0.470", "N 1.773 0.054 -0.342", "O 3.570 1.252 1.283", "O 1.367 -1.309 2.616", "O -0.049 2.191 1.405", "H -1.002 -2.928 0.845", "H -2.253 -0.804 1.278", "H -3.416 -2.759 0.274", "H -2.494 -1.750 -2.886", "H -0.167 1.797 -2.058", "H -2.331 1.683 -3.283", "H -2.320 1.791 -0.794", "H 2.020 -0.871 -0.712", "H 1.492 0.594 -1.169", "H 3.018 1.862 1.793", "H 2.925 0.806 0.634", "H 1.076 -0.820 1.761", "H 2.124 -0.800 2.941", "H 0.214 1.276 1.017", "H -0.779 2.490 0.844"], "intermediate 1": ["Ge 1.067 2.009 -1.096", "Si 0.639 0.739 0.894", "Ge 1.752 2.519 2.349", "H 1.682 -0.249 1.318", "O -0.280 -0.631 -0.004", "N 0.473 -1.519 -0.823", "O -1.279 -3.573 -1.392", "O -2.409 0.134 -1.506", "O -2.068 -2.380 1.129", "H 0.700 1.304 -2.430", "H 0.257 3.329 -1.066", "H 2.554 2.427 -1.214", "H -0.647 0.945 1.626", "H 3.284 2.789 2.130", "H 1.168 3.978 2.305", "H 1.709 2.222 3.893", "H 0.854 -0.973 -1.606", "H 1.286 -1.824 -0.272", "H -0.610 -2.835 -1.265", "H -1.863 -3.261 -2.099", "H -1.642 -0.143 -0.941", "H -3.161 -0.359 -1.147", "H -1.440 -1.668 0.856", "H -2.024 -2.981 0.360"], "saddle 1": ["Ge 1.617 -0.113 1.239", "Si -0.708 0.123 0.738", "Ge -1.887 1.725 2.055", "H 0.063 1.996 0.099", "O -1.444 -1.319 1.348", "N -0.984 -2.504 0.674", "O 1.164 2.088 -1.915", "O 1.023 -0.270 -3.030", "O 0.954 -2.572 -1.458", "H 2.530 0.025 0.003", "H 1.933 -1.481 1.894", "H 2.049 0.976 2.248", "H -1.051 0.077 -0.703", "H -0.896 2.590 2.864", "H -2.716 2.680 1.167", "H -2.864 1.076 3.067", "H -1.834 -2.964 0.333", "H -0.619 -3.111 1.415", "H 0.503 2.035 -0.725", "H 0.661 2.747 -2.418", "H 1.051 0.656 -2.608", "H 0.230 -0.267 -3.586", "H 0.942 -1.725 -1.960", "H 0.282 -2.469 -0.742"], "the products' complex": ["Ge 0.936 -1.816 -1.022", "Si 1.044 0.541 -0.528", "Ge -0.055 1.044 -2.814", "H -0.013 2.479 3.083", "O 1.890 0.363 1.040", "N 1.218 -0.431 2.029", "O -1.391 -1.548 1.879", "O -2.674 0.004 -0.172", "O -0.310 1.339 0.152", "H -0.512 -2.305 -1.279", "H 1.548 -2.811 0.005", "H 1.686 -2.084 -2.357", "H 2.243 1.307 -0.991", "H 0.825 0.715 -4.077", "H -0.400 2.557 -3.078", "H -1.414 0.358 -3.211", "H -1.855 0.556 -0.129", "H -0.565 1.986 3.260", "H 1.208 0.141 2.880", "H -0.490 -1.131 1.858", "H -2.632 -0.416 -1.045", "H 1.850 -1.211 2.235", "H -1.888 -1.093 1.168", "H -0.250 1.456 1.114"], "saddle 2": ["Ge 0.470 -1.887 -2.391", "Si 0.515 -0.517 -0.357", "Ge 1.472 1.420 -1.593", "H -0.896 0.016 -0.456", "O -0.132 -1.867 0.798", "N -1.475 -1.775 1.176", "O -0.706 3.205 0.765", "O -1.128 -0.053 3.089", "O 0.455 0.847 1.464", "H -0.226 -1.214 -3.620", "H 1.875 -2.274 -2.958", "H -0.260 -3.270 -2.299", "H 1.858 -0.929 0.183", "H 2.377 2.393 -0.760", "H 2.399 1.095 -2.816", "H 0.424 2.405 -2.222", "H -0.260 0.460 2.260", "H -1.528 -1.099 2.039", "H -2.043 -1.386 0.405", "H -0.615 3.271 -0.197", "H -1.831 0.600 3.220", "H -1.830 -2.713 1.400", "H -0.247 2.357 1.000", "H 1.332 0.914 1.870"], "intermediate 2": ["Ge 0.367 -1.796 -2.234", "Si 0.550 -0.298 -0.141", "Ge 1.322 1.498 -1.702", "H -0.921 0.055 -0.315", "O 0.032 -1.840 0.909", "N -1.339 -2.006 1.084", "O -0.315 3.298 1.072", "O -1.485 0.088 2.917", "O 0.569 0.762 1.352", "H -0.248 -1.207 -3.565", "H 1.700 -2.424 -2.803", "H -0.510 -3.107 -2.101", "H 1.954 -0.815 0.120", "H 1.838 2.867 -1.113", "H 2.519 1.113 -2.648", "H 0.258 2.003 -2.743", "H -0.700 0.421 2.393", "H -1.690 -1.316 1.794", "H -1.851 -1.861 0.198", "H 0.198 3.662 0.335", "H -2.170 0.764 2.806", "H -1.528 -2.963 1.410", "H 0.028 2.369 1.166", "H 1.423 0.734 1.810"], "saddle 3": ["Ge 0.555 -1.467 -2.527", "Si 0.794 0.026 -0.481", "Ge 1.685 1.763 -2.002", "H -0.909 0.612 -0.990", "O -0.171 -1.190 0.491", "N -1.553 -1.097 0.313", "O -2.450 -0.505 3.057", "O 0.040 0.548 3.392", "O 0.654 1.160 0.893", "H -0.088 -0.831 -3.815", "H 1.880 -2.077 -3.119", "H -0.329 -2.761 -2.362", "H 2.093 -0.625 -0.081", "H 2.195 3.113 -1.381", "H 2.910 1.284 -2.849", "H 0.671 2.245 -3.089", "H 0.297 0.800 2.455", "H -2.007 -0.949 1.231", "H -1.477 -0.042 -0.498", "H -1.555 -0.122 3.250", "H 0.054 1.378 3.891", "H -1.905 -1.952 -0.130", "H -2.497 -1.311 3.594", "H 1.112 2.001 0.756"]}, "run_times": ["search by a learned potential (OrbMol-v2) plus a model of solvation (24 atoms): 635 s on 32 vCPUs (AMD EPYC).", "convergence of saddles, with the descents to their ends, by B3LYP-D4 in C-PCM water, in PySCF, 9 runs (24 atoms): 71 to 1,901 s each on 8 vCPUs (AMD EPYC, Intel Xeon).", "relaxation of the lowest candidates by B3LYP-D4 in C-PCM water, in PySCF, 4 runs (24 atoms): 463 to 818 s each on 8 vCPUs (AMD EPYC).", "vibrations by B3LYP-D4 in C-PCM water, in PySCF, 9 runs (14 to 24 atoms): 175 to 892 s each on 16 vCPUs (AMD EPYC, Intel Xeon).", "def2-TZVPD single points in PySCF, in four functionals in SMD water, and in ωB97M-V also in C-PCM and a vacuum, 15 runs (2 to 24 atoms): 5 to 815 s each on 4 vCPUs (AMD EPYC, Intel Xeon).", "search by a learned potential (OrbMol-v2) plus a model of solvation, 3 runs (11 to 14 atoms): 15 to 217 s each on 16 vCPUs (AMD EPYC, Intel Xeon).", "relaxation of the lowest candidates by B3LYP-D4 in C-PCM water, in PySCF, 5 runs (2 to 14 atoms): 12 to 149 s each on 4 vCPUs (AMD EPYC).", "vibrations by B3LYP-D4 in C-PCM water, in PySCF, 4 runs (2 to 13 atoms): 4 to 201 s each on 4 vCPUs (AMD EPYC).", "search by a learned potential (OrbMol-v2) plus a model of solvation, 2 runs (2 to 5 atoms): 13 to 72 s each on 4 vCPUs (AMD EPYC)."]}